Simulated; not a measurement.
{"formula": "Pd13S3", "space_group": "Fd-3m", "property": "relaxed structure and formation energy", "method": {"name": "r²SCAN", "program": "dft", "known_error": "On alloys and other crystals with few anions or none in our tests, it missed measured formation enthalpies by 0.05 eV per atom and volumes by 1.5% on average. Its competing phases and elements may have used any of our builds. Put on one zero, their energies agreed within 0.13 meV per atom in nine of ten, but about one magnetic run in fifty ended in another state."}, "notes": ["A learned potential took the relaxation's first steps, and DFT finished it. No distortion of lower symmetry was looked for, except any that an order of spins or orbitals brings, so the crystal may be unstable against one.", "The hull is built from a list of measured and predicted phases of these elements, in the same method. Most of those were relaxed by a learned potential and then loosely by DFT, which in a few left the potential's cell as it was.", "In our tests the cohesive energies of 22 transition metals missed by 0.4 eV per atom on average, and a compound carries its elements' errors in proportion.", "The states at the Fermi level are averaged over about 0.1 eV.", "A label such as Pd1 counts that element's sites, in the structure's order.", "Our list of phases has no other structure of this formula, so none was compared."], "structure": {"origin_choice": 2, "cell": {"a": 12.384}, "sites": [["Pd", "8a", 0.125, 0.125, 0.125], ["Pd", "16d", 0.5, 0.5, 0.5], ["Pd", "32e", 0.2716, 0.2716, 0.2716], ["Pd", "48f", 0.3473, 0.125, 0.125], ["S", "8b", 0.375, 0.375, 0.375], ["S", "16c", 0, 0, 0]], "relaxed_in": "r²SCAN", "before_relaxation": {"source": "a guess, made by putting other elements into another crystal's structure, and relaxing or resizing it with learned potentials", "space_group": "Fd-3m", "origin_choice": 2, "cell": {"a": 12.366}, "sites": [["Pd", "8a", 0.125, 0.125, 0.125], ["Pd", "16d", 0.5, 0.5, 0.5], ["Pd", "32e", 0.2708, 0.2708, 0.2708], ["Pd", "48f", 0.3479, 0.125, 0.125], ["S", "8b", 0.375, 0.375, 0.375], ["S", "16c", 0, 0, 0]]}}, "values": {"formation_energy_eV_per_atom": -0.109, "energy_above_hull_meV_per_atom": 96, "cohesive_energy_eV_per_atom": 3.99, "band_gap_eV": 0.0, "states_at_fermi_level_per_eV_per_atom": 0.72, "unenhanced_sommerfeld_coefficient_mJ_per_K2_per_mol_of_atoms": 1.7, "density_g_per_cm3": 10.35, "volume_Å3_per_atom": 14.84, "magnetic_order": "none", "dimensions_of_bonding": 3, "is_polar": false, "nearest_neighbours_Å": {"Pd–S": 2.22}, "neighbours": {"Pd1": "4 S at 2.68 Å and 10 Pd (6 at 2.75 and 4 at 3.15 Å) [PdS₄ tetrahedron]", "Pd2": "2 S at 2.68 Å and 12 Pd (6 at 2.85 and 6 at 2.89 Å)", "Pd3": "1 S at 2.22 Å and 10 Pd at 2.73 to 3.15 Å", "Pd4": "2 S at 2.50 Å and 7 Pd at 2.73 to 2.89 Å", "S1": "8 Pd (4 at 2.22 and 4 at 2.68 Å) [SPd₈ cube]", "S2": "8 Pd (6 at 2.50 and 2 at 2.68 Å)"}, "lowest_mixture_of_other_formulas": [{"formula": "Pd4S", "space_group": "P-42_1c", "share_of_atoms": 0.938, "formation_energy_eV_per_atom": -0.218, "structure_is_from": "the Materials Project"}, {"formula": "Pd", "share_of_atoms": 0.062}], "energy_above_that_mixture_meV_per_atom": 96}, "notes_on_the_results": {"notes": ["Through its 1 to 4 S, each Pd shares edges with 0 to 6 Pd, and corners with 7 to 16 Pd (Pd–S–Pd 71 to 180°).", "The formation energy is relative to fcc Pd (ferromagnetic in r²SCAN, unlike the real metal; the moments lower that metal by about 10 meV per Pd atom) and orthorhombic S₈.", "The relaxed crystal is itself among the listed phases, one built by analogy with a form of Pd₁₃Te₃.", "No lower state came from starting with parallel or opposed spins."]}, "run_times": {"relaxation_and_ground_state": ["The learned potential PET-MAD, first guess at the structure, which DFT may not use (32 atoms): 6 s on 4 vCPUs (AMD EPYC).", "r²SCAN single point, 2 runs (32 atoms): 25 s (4×4×4 k-mesh, light settings) and 54 s (3×3×3 k-mesh, spin-polarised) on 4 vCPUs (Intel Xeon).", "r²SCAN single point, 10 runs: from 9 s (32 atoms, 4×4×4 k-mesh, spin-polarised, light settings) to 64 s (64 atoms, 32 k-points, spin-polarised, light settings) on 16 vCPUs, summing to 4.1 min.", "r²SCAN relaxation (32 atoms, 5×5×5 k-mesh, 4 steps): 11 s on 16 vCPUs (Intel Xeon).", "r²SCAN single point with band energies (32 atoms, 5×5×5 k-mesh, bands at 32 k-points): 28 s on 16 vCPUs (Intel Xeon).", "Together these used 82 vCPU-minutes."]}}